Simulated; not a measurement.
{"material": "AlN with Zr on 6.25% of the cation sites and compensating vacancies on 2.08% of the cation sites, as a (0001) film at +1% biaxial strain", "series": ["AlN with 3 X on cation sites and 1 cation vacancy, in a cell of 48 formula units, as a film at +1% strain: the element X changes", "AlN with 3 Zr on cation sites and 1 cation vacancy, in a cell of 48 formula units, as a film: the strain changes"], "method": "Plane-wave PAW DFT in our DFT code, with static nuclei, in a neutral periodic cell of 48 formula units, Al44Zr3N48. Structures were searched with the learned potential PET-MAD, which also proposed the steps, and relaxed on r²SCAN+rVV10's forces at the k-point (¼, ¼, ¼). Values in r²SCAN, PBEsol and LDA are each relaxed again in that functional, on its own lattice, and HSE06's are single points on the r²SCAN+rVV10 structures. Energies, gaps and charges are taken on four k-points that include Γ, after a search for lower electronic states, which also tries spin in the main method, and in the others if the gap is narrow. A gap is between the last filled and the first empty level there, a defect's included. The smooth cutoff is centred at 570 eV, or 510 eV in HSE06. The film is a bulk cell with no surfaces, whose plane is held at this strain from the same composition's stress-free wurtzite phase (positive is tensile). Its height is free. The cations are in one fixed quasi-random arrangement. Coordinations are Hoppe's effective ones, with their weighted bond lengths. PET-MAD tried each compensating vacancy or guest anion on each site in turn, separately in each stress-free phase. The layered structure is the wurtzite's own cell, relaxed with each column's mean buckling held at zero, so it needn't be a minimum. Two cells' levels are lined up by the mean electrostatic potential at their N atoms. There is no vibrational, surface or interface energy.", "known_errors": ["The checks against measurements give mean differences, for r²SCAN+rVV10 unless another method is named. Our marks were set beforehand. A value's is in brackets, and changes between compositions or stresses have to be within 50% of their size, with 80% going the right way.", "The lattice constant a, against AlScN and GaScN films: 0.8% off on 13 values (mark 1%); the changes are 31% off; 9 of 9 go the right way. This met our marks.", "The ratio c/a, against AlScN, AlBN, GaScN and ZnMgO films: 0.9% off on 20 values (mark 1.5%); the changes are 33% off; 12 of 12 go the right way. This met our marks.", "The HSE06 gap, against AlScN, AlBN, AlYN and ZnMgO films: 12% off on 13 values (mark 10%); the changes are 39% off; 7 of 8 go the right way. This missed our marks.", "The dopant's share past which rock salt is lower than wurtzite, against where it first appears in films: 33% off on 4 values (mark 25%). This missed our marks. It's 49% against 35 to 40% in AlScN, 37% against 58% in ZnMgO, and 19% against 30% in AlCrN.", "Other dopants weren't checked, nor the effects of vacancies or strain.", "VASP's r²SCAN+rVV10 differs by 1% on 7 energies (of 339 meV per formula unit on average).", "In undoped crystals, on 33 energies (of 350 meV per formula unit on average), the differences from the RPA are 3% for r²SCAN+rVV10, 5% for r²SCAN, 9% for PBEsol, 6% for LDA and 4% for HSE06.", "A doped cell's stress-free phases are searched twice, the second time harder. So a lower form may remain.", "Another quasi-random arrangement of the dopants changed 36 energies between phases by 5% on average, and 27 meV per formula unit at most."], "energy_over_the_wurtzite_phase_meV_per_formula_unit": {"layered hexagonal (held flat)": {"r²SCAN+rVV10": 261.8, "r²SCAN": 269.0, "PBEsol": 226.8, "LDA": 228.3, "HSE06": 257.8, "methods_agree_on_the_sign": "yes"}}, "lowest_of_these": {"r²SCAN+rVV10": "wurtzite", "r²SCAN": "wurtzite", "PBEsol": "wurtzite", "LDA": "wurtzite", "HSE06": "wurtzite"}, "changes": {"from": "AlN with Zr on 6.25% of the cation sites and compensating vacancies on 2.08% of the cation sites, as a (0001) film at 0% biaxial strain", "the layered hexagonal (held flat) phase's energy over the wurtzite phase's, in meV per formula unit": {"r²SCAN+rVV10": -65.8, "r²SCAN": -64.6, "PBEsol": -63.6, "LDA": -66.3, "HSE06": -64.8, "methods_agree_on_the_sign": "yes"}, "the wurtzite phase's gap, in eV": {"r²SCAN+rVV10": 0.02, "r²SCAN": 0.01, "PBEsol": 0.03, "LDA": 0.03, "HSE06": 0.02, "methods_agree_on_the_sign": "too close to tell"}, "the wurtzite phase's last filled and first empty levels, in eV": {"HSE06": [-0.02, 0.0]}}, "phases": {"wurtzite": {"search": "PET-MAD relaxed 17 starts, of which 17 kept this phase, and r²SCAN+rVV10 refined 1.", "r²SCAN+rVV10": {"a_A": 3.18, "c_A": 4.921, "c_over_a": 1.547, "mean_u": 0.391, "least_and_most_buckling_of_a_column_A": [0.32, 0.6], "volume_per_cation_site_A3": 21.56, "by_element": {"Al": {"coordination": 4.0, "bond_A": 1.901, "bader_charge_e": 2.5}, "Zr": {"coordination": 4.0, "bond_A": 2.066, "bader_charge_e": 2.32}, "N": {"coordination": 3.9, "bond_A": 1.907, "bader_charge_e": -2.44}}, "mean_stress_in_the_plane_GPa": 4.2}, "r²SCAN": {"a_A": 3.184, "c_A": 4.93}, "PBEsol": {"a_A": 3.189, "c_A": 4.921}, "LDA": {"a_A": 3.165, "c_A": 4.881}, "gap_eV": {"r²SCAN+rVV10": 2.88, "r²SCAN": 2.88, "PBEsol": 2.46, "LDA": 2.44, "HSE06": 3.73}, "lowest_sites_found": [{"what": "cation vacancy", "bonded_sites": ["N", "N", "N", "N"], "nearest_dopant_A": 3.1}]}, "layered hexagonal (held flat)": {"r²SCAN+rVV10": {"a_A": 3.18, "c_A": 4.385, "c_over_a": 1.379, "mean_u": 0.5, "least_and_most_buckling_of_a_column_A": [0.0, 0.0], "volume_per_cation_site_A3": 19.21, "by_element": {"Al": {"coordination": 3.8, "bond_A": 1.861, "bader_charge_e": 2.53}, "Zr": {"coordination": 4.4, "bond_A": 2.04, "bader_charge_e": 2.32}, "N": {"coordination": 3.7, "bond_A": 1.869, "bader_charge_e": -2.46}}, "mean_stress_in_the_plane_GPa": -22.2}, "r²SCAN": {"a_A": 3.184, "c_A": 4.398}, "PBEsol": {"a_A": 3.189, "c_A": 4.382}, "LDA": {"a_A": 3.165, "c_A": 4.335}, "gap_eV": {"r²SCAN+rVV10": 2.86, "r²SCAN": 2.88, "PBEsol": 2.41, "LDA": 2.39, "HSE06": 3.63}, "last_filled_and_first_empty_levels'_shifts_from_the_wurtzite_phase_eV": {"HSE06": [0.24, 0.14]}}}, "r²SCAN+rVV10_structure_of_the_wurtzite_phase": {"cell_A": [[9.541, 0.0, 0.0], [0.0, 11.017, 0.0], [0.0, 0.0, 9.843]], "fractional_positions": {"Al": "0.0011 0.0033 0.0014; 0.1638 0.2538 0.0003; 0.0012 0.1667 0.2509; 0.1641 0.4182 0.2499; 0.9954 0.0005 0.5018; 0.1630 0.2565 0.5029; 0.9992 0.1686 0.7529; 0.1620 0.4198 0.7562; 0.9950 0.4989 0.0003; 0.1656 0.7474 0.0007; 0.0037 0.6650 0.2519; 0.1603 0.9125 0.2449; 0.9987 0.4989 0.5017; 0.1620 0.7453 0.5022; 0.9999 0.6659 0.7500; 0.1622 0.9157 0.7564; 0.3304 0.0009 0.0051; 0.4997 0.2488 0.0040; 0.3296 0.1715 0.2455; 0.4968 0.4105 0.2548; 0.5032 0.2494 0.4989; 0.3303 0.1654 0.7583; 0.3317 0.5000 0.0045; 0.4929 0.7559 0.9934; 0.3286 0.6670 0.2522; 0.5025 0.9164 0.2457; 0.3288 0.5022 0.4982; 0.5066 0.7440 0.5025; 0.3295 0.6709 0.7506; 0.5026 0.9158 0.7544; 0.6683 0.0006 0.9999; 0.8347 0.2521 0.9996; 0.6683 0.1651 0.2493; 0.8365 0.4086 0.2495; 0.6726 0.9989 0.5011; 0.8342 0.2489 0.5017; 0.6701 0.1617 0.7530; 0.8393 0.4178 0.7571; 0.8422 0.7580 0.9942; 0.8372 0.9192 0.2506; 0.6744 0.5024 0.4883; 0.8323 0.7494 0.5013; 0.6733 0.6697 0.7662; 0.8358 0.9178 0.7509", "Zr": "0.3317 0.9993 0.4900; 0.5040 0.4183 0.7477; 0.6679 0.6567 0.2071", "N": "0.0013 0.0023 0.1941; 0.1644 0.2525 0.1938; 0.0024 0.1658 0.4454; 0.1648 0.4190 0.4429; 0.0015 0.0017 0.6941; 0.1678 0.2520 0.6966; 0.0027 0.1651 0.9443; 0.1661 0.4200 0.9480; 0.9983 0.5008 0.1953; 0.1661 0.7477 0.1937; 0.9981 0.6647 0.4450; 0.1517 0.9085 0.4390; 0.0021 0.5016 0.6927; 0.1647 0.7532 0.6941; 0.0017 0.6672 0.9418; 0.1663 0.9154 0.9493; 0.3306 0.0007 0.2054; 0.4990 0.2455 0.1974; 0.3308 0.1803 0.4397; 0.4982 0.4166 0.4564; 0.3308 0.9979 0.7007; 0.4998 0.2332 0.6908; 0.3297 0.1644 0.9502; 0.4773 0.4053 0.9448; 0.3335 0.5005 0.1997; 0.4816 0.7561 0.1875; 0.3333 0.6695 0.4454; 0.5134 0.9094 0.4402; 0.3200 0.5084 0.6903; 0.5014 0.7494 0.6977; 0.3312 0.6668 0.9425; 0.4962 0.9230 0.9461; 0.6682 0.9978 0.1931; 0.8354 0.2438 0.1945; 0.6671 0.1642 0.4431; 0.8391 0.4117 0.4448; 0.6679 0.9969 0.6941; 0.8318 0.2480 0.6934; 0.6661 0.1658 0.9454; 0.8524 0.4060 0.9398; 0.6659 0.4799 0.2232; 0.8528 0.7581 0.1888; 0.6697 0.6690 0.4383; 0.8345 0.9166 0.4439; 0.6846 0.5110 0.6885; 0.8357 0.7529 0.6961; 0.6678 0.6903 0.9585; 0.8374 0.9235 0.9425"}}, "run_times": ["one phase's search with PET-MAD, and its r²SCAN+rVV10 relaxations in our DFT code, 2 runs (95 atoms): 582 to 1,042 s each on 4 vCPUs (AMD EPYC).", "one phase's r²SCAN+rVV10 relaxations in our DFT code as a clamped film, with starts and steps from PET-MAD (95 atoms): 231 s on 8 vCPUs (Intel Xeon).", "one route's r²SCAN+rVV10 relaxations and elastic bands in our DFT code, with starts and steps from PET-MAD (95 atoms): 471 s on 8 vCPUs (AMD EPYC 9755).", "r²SCAN+rVV10 single points in our DFT code, with a search for lower electronic states and Bader charges (95 atoms): 392 s on 8 vCPUs (AMD EPYC 9755).", "the phases, bands and saddle relaxed again in r²SCAN, in our DFT code, with steps from PET-MAD (95 atoms): 407 s on 8 vCPUs (AMD EPYC 9755).", "r²SCAN single points in our DFT code, with a search for lower electronic states (95 atoms): 142 s on 8 vCPUs (AMD EPYC 9755).", "the phases, bands and saddle relaxed again in PBEsol, in our DFT code, with steps from PET-MAD (95 atoms): 307 s on 8 vCPUs (AMD EPYC 9755).", "PBEsol single points in our DFT code, with a search for lower electronic states (95 atoms): 51 s on 8 vCPUs (AMD EPYC 9755).", "the phases, bands and saddle relaxed again in LDA, in our DFT code, with steps from PET-MAD (95 atoms): 247 s on 8 vCPUs (AMD EPYC 9755).", "LDA single points in our DFT code, with a search for lower electronic states (95 atoms): 33 s on 8 vCPUs (AMD EPYC 9755).", "HSE06 single points in our DFT code, with a search for lower electronic states (95 atoms): 23 s on one H100."]}